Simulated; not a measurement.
{"formula": "Ni", "space_group": "Fm-3m", "property": "the elastic constants, and the bulk, shear and Young's moduli", "method": {"name": "small strains, starting from the crystal as relaxed in revPBE+D3", "program": "our DFT code", "run_in": "revPBE+D3", "as_run": ["Our DFT code strained the relaxed crystal, in revPBE+D3."], "in_general": "The cell is strained slightly along each independent direction, its atoms are relaxed, and the elastic constants are read from the stresses, in the ground state's own method and magnetic order. The moduli are Hill's means for a dense polycrystal at 0 K. They say how a perfect crystal gives at first, and nothing of when it yields or breaks. Our DFT code, VASP or ABINIT gives the forces and stresses, and our own scripts fit the constants to them. Outside our DFT code they also relax the atoms, and they correct VASP's stress for its cutoff."}, "notes": ["Our DFT code strained the relaxed crystal, in revPBE+D3."], "structure": {"cell": {"a": 3.463}, "sites": [["Ni", "4a", 0, 0, 0]], "relaxed_in": "revPBE+D3", "starting_structure": "a measured one from the Crystallography Open Database"}, "values": {"bulk_modulus_in_GPa": 224, "shear_modulus_in_GPa": 114, "Young's_modulus_in_GPa": 292}, "notes_on_the_results": {"notes": ["Elastic constants in GPa (atoms relaxed under strains of about 2%): C₁₁ = 316, C₁₂ = 179, C₄₄ = 159.", "A polycrystal, by Hill's mean: bulk modulus 224 GPa, shear modulus 114 GPa, Young's modulus 292 GPa, Poisson's ratio 0.28."]}, "run_times": {"this_calculation": ["Our DFT code, revPBE+D3 relaxation in a fixed cell for the elastic constants, 2 runs (1 atom, 33×33×33 k-mesh, spin-polarised, 1 step): 12 to 30 s each on 16 vCPUs (AMD EPYC).", "Our DFT code, revPBE+D3 relaxation in a fixed cell for the elastic constants (1 atom, 33×33×33 k-mesh, spin-polarised, 1 step): 7 s on 4 vCPUs (AMD EPYC).", "Together these used 12 vCPU-minutes."]}}